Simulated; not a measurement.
{"formula": "Fe2Pd6Ga", "space_group": "C2/m", "property": "plasma frequency and Fermi velocity", "method": {"name": "r²SCAN", "program": "The DFT code and BoltzTraP2 26.3.1", "known_error": "In our tests on 28 metals, its plasma frequencies missed the measured ones by 13% in the median and were mostly too high, most of all in the magnets Fe and FeSn, at 1.7 and 2.6 times the measured."}, "notes": ["BoltzTraP2 interpolated the bands from 1214 irreducible k-points. The sums over the Fermi surface are at 300 K, without spin–orbit coupling. The plasma frequency is Drude's, unscreened. All electrons are taken to have one mean free path λ, which isn't calculated. Correlations that make electrons heavier are left out.", "These are the figures of the magnetic order that is given, and can change much with that order.", "The remaining notes are on the crystal's structure and ground state.", "r²SCAN puts the magnetic metals Cr, Fe and Co too low in energy beside many of their compounds, so one that has been made can seem unstable, most of all where that element is among its competing phases.", "r²SCAN can give a metal moments that are too large, or that the real one lacks, and can choose the wrong order."], "caution": "The crystal's structure or ground state is in some doubt; see the notes after the results.", "values": {"plasma_frequency_eV": 4.8, "rms_fermi_velocity_1e5_m_per_s": 5.21, "resistivity_times_mean_free_path_1e-16_ohm_m2": 13.4, "lowest_plasma_frequency_eV": 4.33, "highest_plasma_frequency_eV": 5.44, "resistivity_times_mean_free_path_along_best_axis_1e-16_ohm_m2": 10.4, "resistivity_times_mean_free_path_along_worst_axis_1e-16_ohm_m2": 16.4, "spin_polarisation_of_current_percent": 48}, "structure": {"cell": {"a": 8.564, "b": 3.96, "c": 8.018, "beta": 108.1}, "sites": [["Fe", "4i", 0.3483, 0, 0.4384], ["Pd", "4i", 0.0228, 0, 0.3426], ["Pd", "4i", 0.3085, 0, 0.7556], ["Pd", "4i", 0.3485, 0, 0.108], ["Ga", "2a", 0, 0, 0]], "relaxed_in": "r²SCAN", "starting_structure": "a calculated one from the Alexandria database"}, "ground_state": {"method": "r²SCAN", "program": "dft", "energy_above_hull_meV_per_atom": 46, "magnetic_order": "ferromagnetic", "kind_of_order_is_decided_in_this_method": false}, "notes_on_the_results": {"notes": ["The plasma frequency is 5.44 eV at 18° from a, 4.55 at 18° from the normal to the ab plane and 4.33 along b, with a root mean square of 4.80.", "The resistivity times λ is 10.4 × 10⁻¹⁶ Ω m² at 7° from a, 15.0 along b and 16.4 at 7° from the normal to the ab plane, with a harmonic mean of 13.4.", "The mean plasma frequency is 4.13 eV for the majority spin and 2.44 eV for the minority spin, which add in squares. In these sums the two spins have 0.13 and 0.33 states per eV and atom, with root-mean-square velocities of 8.39 and 3.13 × 10⁵ m/s. With one relaxation time, the current's spin polarisation is 48%, in favour of the majority spin.", "The remaining notes are on the crystal's structure and ground state.", "The magnetic order is undecided, since the lowest states are too close to rank with confidence."]}, "run_times": {"this_property": ["r²SCAN single point with band energies, 8 runs (9 atoms, 810 k-points, spin-polarised): from 24 s (bands at 404 k-points) to 98 s (bands at 259 k-points) on 16 vCPUs, summing to 6.4 min.", "BoltzTraP2, band interpolation and Boltzmann transport, 3 runs (9 atoms, 10 bands): from 21 s (164 irreducible k-points) to 30 s (1,214 irreducible k-points) on 4 vCPUs (AMD EPYC), summing to 73 s.", "Together these used 1.8 vCPU-hours."]}}